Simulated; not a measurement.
{"formula": "ScCrPoO6", "space_group": "P-31c", "property": "electric field gradients and quadrupole couplings", "method": {"name": "r²SCAN", "program": "dft", "known_error": "In our tests on 74 crystals, none a known magnet or with a U, 83 quadrupole couplings lay typically 10% from the measured ones, but small ones can be far off, and in four salts with nearly degenerate d orbitals Fe's Mössbauer splittings were mostly 1.6 to 3 times too large."}, "notes": ["The gradients are for atoms at rest. Vzz is the tensor's principal value of largest size. A coupling is the size of eQVzz/h, for the isotope's tabulated quadrupole moment Q (Stone, IAEA, INDC(NDS)-0833, 2021).", "Spin–orbit coupling is left out, which can move the gradients at and beside Po. In our tests it moved some heavy elements' by next to nothing, and Bi's in Bi₂Se₃ by over half.", "We haven't compared a gradient at Po with measurement, so the known error doesn't cover it.", "The remaining notes are on the crystal's structure and ground state.", "Nearly all the compounds of Po from which the hull is built are copies of like elements' compounds, so a missing competing phase is likelier than usual.", "Without spin–orbit coupling, the gap in r²SCAN of a compound of Pb, Bi or Po can be far wider than the real one, as it is in PbTe and Bi₂Te₃.", "r²SCAN can choose the wrong magnetic order, or give one to a crystal that really has none."], "caution": "Some of these results are doubtful; see the notes after them.", "values": {"sites": {"Sc": {"Vzz_1e21_V_per_m2": 0.38, "asymmetry": 0.77, "Vzz_axis": "at 85° to its shortest bond (to O)", "isotope": "45Sc", "quadrupole_coupling_size_MHz": 2.03, "highest_NQR_line_MHz": 0.407}, "Cr": {"Vzz_1e21_V_per_m2": -0.65, "asymmetry": 0.16, "isotope": "53Cr", "quadrupole_coupling_size_MHz": 2.35, "highest_NQR_line_MHz": 1.18}, "Po": {"Vzz_1e21_V_per_m2": 10.6, "asymmetry": 0.2}, "O": {"Vzz_1e21_V_per_m2": 10.1, "asymmetry": 0.92, "isotope": "17O", "quadrupole_coupling_size_MHz": 6.25, "highest_NQR_line_MHz": 1.67}}}, "structure": {"cell": {"a": 5.203, "c": 9.029}, "sites": [["Sc", "2b", 0, 0, 0], ["Cr", "2c", "1/3", "2/3", 0.25], ["Po", "2d", "2/3", "1/3", 0.25], ["O", "12i", -0.0236, 0.3319, 0.6313]], "relaxed_in": "r²SCAN", "starting_structure": "a guess, made by putting other elements into another crystal's structure, with its cell estimated from like compounds, by learned potentials and a fit to DFT's volumes"}, "ground_state": {"method": "r²SCAN", "program": "dft", "energy_above_hull_meV_per_atom": 150, "magnetic_order": "antiferromagnetic"}, "notes_on_the_results": {"notes": ["The gradients are those of the magnetic state, whose order, uneven filling of the orbitals or slight distortion can give a site a gradient or an asymmetry that the structure's symmetry forbids. Where it makes a site's atoms differ, the largest is given. Vzz runs from +9.6 to +10.1 at O. An NQR line leaves out the hyperfine field of that order, which would split it.", "Where the asymmetry is near 1, Vzz's sign and axis say little.", "The remaining notes are on the crystal's structure and ground state.", "A non-collinear magnetic order, of which none was calculated, is likely to be lower.", "In its magnetic order, a distortion shifts atoms by up to 0.01 Å, which is averaged out in the structure that is given.", "The ground state's band edges weren't searched for again with spin–orbit coupling, so its gap with that may be too wide."]}, "run_times": {"this_property": ["r²SCAN single point with electric field gradients (36 atoms, 90 k-points, spin-polarised): 47 s on 16 vCPUs (Intel Xeon)."]}}